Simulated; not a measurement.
{"formula": "CeFeSi2", "space_group": "P-1", "property": "magnetic ordering temperature, exchange couplings and magnons", "method": {"name": "r²SCAN linear response, with a classical Monte Carlo", "program": "The DFT code and UppASD 6.0.2"}, "notes": ["These values belong to the calculated collinear order, which may well not be the real one, and another order would have others.", "The spins are turned slightly, with all the electrons free to relax, and the energy is mapped on E = −Σ J e·e over pairs of unit vectors, so a positive J favours parallel spins.", "The response is on a k-mesh of 360 points, with 172 empty bands and a smearing of 0.1 eV.", "The Curie–Weiss temperature is much rougher than an ordering temperature, and can have the wrong sign where couplings compete.", "The remaining notes are on the crystal's structure and ground state.", "r²SCAN leaves the 4f electron of trivalent Ce at the Fermi level, which can make an insulator a metal. A partly filled 4f shell has several states in r²SCAN, and a calculation can end in one that is up to 0.1 eV per atom above the lowest.", "r²SCAN can give a metal moments that are too large, or that the real one lacks, and can choose the wrong order."], "caution": "Some of these results are doubtful; see the notes after them.", "structure": {"cell": {"a": 4.044, "b": 4.317, "c": 8.089, "alpha": 75.62, "beta": 89.85, "gamma": 89.85}, "sites": [["Ce", "2i", 0.2484, 0.3876, 0.2079], ["Fe", "2i", 0.2504, 0.1132, 0.6118], ["Si", "2i", 0.2501, 0.0484, 0.9063], ["Si", "2i", 0.2496, 0.6744, 0.5029]], "relaxed_in": "r²SCAN", "starting_structure": "a calculated one from the Materials Project"}, "values": {"neel_temperature_K": null}, "ground_state": {"method": "r²SCAN", "program": "dft", "energy_above_hull_meV_per_atom": 0, "magnetic_order": "antiferromagnetic"}, "notes_on_the_results": {"notes": ["Because of the f moments of Ce, none of the figures below is given as a value.", "In this calculation it is a metal. Its spins are Fe 1.35 μB, within atomic spheres. The moment on Ce (0.55 μB) counts as induced, and not as a spin. Spin–orbit coupling is left out, and the functional describes the f moments of Ce badly, so what follows may be far from the truth.", "The chief couplings in meV, each with the first atom's number of such neighbours and how their spins lie: Fe–Fe +5.6 (1 at 3.03 Å, parallel), −3.9 (1 at 3.03 Å, opposed), −14.6 (2 at 3.94 Å, half opposed), −20.7 (2 at 4.04 Å, opposed), −4.6 (2 at 4.32 Å, opposed), −2.3 (2 at 5.91 Å, parallel), −5.2 (1 at 6.44 Å, parallel), −3.8 (1 at 6.44 Å, opposed). They are chosen by strength, number and nearness, and the strongest left out is Fe–Fe −4.5 (1 at 6.46 Å, parallel).", "All of one atom's couplings add up to: Fe +53.6 meV. In such a sum each counts as positive where it favours this order. The model fades them out between 7 and 14 Å, and each sum is of the faded ones, though the chief couplings are given whole. In the model, parallel spins lie 85 meV per spin above this order, with the structure held.", "Cooled in UppASD, the model ends in a spiral or canted state, 3.3 meV per spin below this order. That gain is 10.9% of the cooled state's energy. In that state the Fe–Fe pairs at 3.94 Å that are parallel in this order have a mean cosine of +0.14, and the Fe–Fe pairs at 6.44 Å that are parallel in this order have a mean cosine of −0.69.", "In a classical Monte Carlo (UppASD) the cooled state orders at 117 K, against 232 K in mean field. That state isn't the collinear order that was calculated. Couplings from small turns may not hold so far from the calculated order, so they suggest only that turning some spins would lower it. The Curie–Weiss temperature is −451 K.", "The remaining notes are on the crystal's structure and ground state.", "The crystal's structure is within 0.1 Å of space group P2_1/m.", "The crystal's relaxation began in space group Cmcm with 8 atoms in the primitive cell, and didn't keep that symmetry.", "Against the structure on which the magnetic orders were first compared, the lowest one's relaxation shifts atoms by up to 0.35 Å."]}, "run_times": {"this_property": ["r²SCAN single point (16 atoms, 64 k-points, spin-polarised, light settings): 31 s on 16 vCPUs (AMD EPYC).", "r²SCAN single point with exchange couplings (16 atoms, 360 k-points, spin-polarised): 1.9 h on 32 vCPUs (AMD EPYC).", "UppASD, classical Heisenberg Monte Carlo temperature scan with the model's ground state (4 spins and 328 couplings per cell, supercells of some thousands of spins): 17 s on 16 vCPUs (Intel Xeon).", "Together these used 60 vCPU-hours."]}}